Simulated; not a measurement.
{"formula": "La2CuCoO6", "space_group": "R-3", "property": "effective masses", "method": {"name": "r²SCAN+U without spin–orbit coupling or phonons, as the bare bands' conductivity masses, averaged over each edge's carriers at 300 K", "program": "The DFT code and BoltzTraP2 26.3.1", "known_error": "We have no test on magnets, whose masses depend strongly on the functional and the U."}, "notes": ["A carrier's mass is the harmonic mean over directions.", "The distance to the next band is the least at one k-point, among the states within 0.1 eV of the edge.", "A density-of-states mass is that of one band with both spins which would hold as many carriers.", "The moments are held in their order, which a real crystal may have lost at 300 K. Another order, even of nearly the same energy, can halve or double a heavy mass.", "These masses can depend strongly on the U, and with the same U two codes differed by a quarter in one of our tests. Real carriers in such a crystal may hop as small polarons, which are left out.", "Coordinates of k are in the reciprocal axes of the conventional cell.", "The remaining notes are on the crystal's structure and ground state.", "r²SCAN binds monovalent Cu in oxides too weakly against divalent Cu and the metal, by about 0.1 eV for each Cu atom in our test against measurement. So it makes Cu₂O unstable against CuO and Cu, though the real one is stable.", "r²SCAN+U can choose the wrong magnetic order, or give one to a crystal that really has none."], "caution": "Some of these results are doubtful; see the notes after them.", "values": {"electron_mass_mₑ": 1.4, "electron_masses_by_direction_mₑ": {"in the ab plane": 1.6, "along c": 1.2}, "electron_density_of_states_mass_mₑ": 2.9, "effective_density_of_conduction_states_at_300_K_per_cm3": 1.3e+20, "conduction_bottom_at": "near k = (0, 0.42, 0.88)", "distance_to_the_next_conduction_band_of_its_spin_eV": 1.13, "distance_to_the_conduction_bottom_of_the_other_spin_eV": 0.51, "hole_mass_mₑ": 0.67, "hole_masses_by_direction_mₑ": {"in the ab plane": 0.65, "along c": 0.71}, "hole_density_of_states_mass_mₑ": 1.8, "effective_density_of_valence_states_at_300_K_per_cm3": 5.9e+19, "valence_top_at": "zone-boundary point k = (0.5, 0, 0.5)", "distance_to_the_next_valence_band_of_its_spin_eV": 0.03, "distance_to_the_valence_top_of_the_other_spin_eV": 0.12}, "structure": {"cell": {"a": 5.54, "c": 13.146}, "sites": [["La", "6c", 0, 0, 0.2498], ["Cu", "3a", 0, 0, 0], ["Co", "3b", 0, 0, 0.5], ["O", "18f", -0.0001, 0.4405, 0.2491]], "relaxed_in": "r²SCAN+U (U = 2.3 eV on Co)", "starting_structure": "a calculated one from the Alexandria database"}, "ground_state": {"method": "r²SCAN+U", "program": "dft", "energy_above_hull_meV_per_atom": 3, "magnetic_order": "ferrimagnetic"}, "notes_on_the_results": {"notes": ["HSE06 puts the conduction bottom at zone-boundary point k = (0, 0.5, 1), so the electrons' masses may differ from these.", "The gap of these bands, 0.67 eV, is well under HSE06's, 1.61, but HSE06 can overstate the gaps of such compounds, so either may be the nearer.", "The remaining notes are on the crystal's structure and ground state.", "The crystal has moments on Cu, which has no U, and in our tests on such compounds the gap in r²SCAN+U was typically a third of HSE06's."]}, "run_times": {"this_property": ["r²SCAN+U single point with band energies, 5 runs (10 atoms, 7×7×7 k-mesh, spin-polarised): from 9 s (bands at 90 k-points) to 22 s (bands at 320 k-points) on 16 vCPUs (AMD EPYC), summing to 88 s.", "r²SCAN+U single point with band energies (10 atoms, 7×7×7 k-mesh, bands at 1 k-point, spin-polarised): 18 s on 4 vCPUs (AMD EPYC).", "BoltzTraP2, band interpolation and Boltzmann transport (10 atoms, 6 bands, 603 irreducible k-points): 8 s on 4 vCPUs (AMD EPYC).", "Together these used 25 vCPU-minutes."]}}